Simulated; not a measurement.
{"defect": "a vacancy of In", "place": "8.4 Å into the In₀.₅Ga₀.₅As from interface 2, the lower As-terminated (001) face of In₀.₅Ga₀.₅As under Al₂O₃", "stack": "Al₂O₃ on As-terminated In₀.₅Ga₀.₅As(001)", "series": ["the In vacancy in a stack of Al₂O₃ on As-terminated In₀.₅Ga₀.₅As(001), by its depth at interface 2, the lower As-terminated (001) face of In₀.₅Ga₀.₅As under Al₂O₃"], "model": "The clean cell has 247 atoms and is 11.8 × 11.7 Å in the plane. It repeats 20 Å of In₀.₅Ga₀.₅As and 12 Å of amorphous Al₂O₃, with no vacuum. The cell is a periodic stack of 20 Å of In₀.₅Ga₀.₅As(001), at its own r²SCAN lattice in the plane, and 12 Å of amorphous Al₂O₃, of about 3.2 g/cm³. The alloy is ordered, with In and Ga in alternate planes that are normal to the interface. The channel's two faces have 13 As–Al and 4 As–H bonds, and 4 As–As between their own atoms. The film has just enough oxygen to close every shell. The learned potentials NEP89 and PET-MAD melted the film and cooled it over about 110 ps, with restraints that kept the faces' chosen bonds, the layers and a small dipole, and kept it from crystallising. It was chosen from several such quenches for a clean gap and a weak field in the channel, in r²SCAN. r²SCAN made and undid 12 defects in it, to let it settle, and relaxed its atoms and its period. A real interface has many local structures, and this is only one model. Its faces' As was allowed to bond to the film's metal but not to O, which sets a large dipole. Seven As atoms there are threefold. In HSE06 the film's bands, and probably its defects' levels with them, lie 1.7 eV lower against the channel than on a cation-terminated (001) face, and the barrier for electrons is 1.1 eV in place of 2.8. Measured barriers are nearer the latter.", "method": "Plane-wave PAW DFT in our DFT code, with waves that fade out about a cutoff of 510 eV and end at 561, the one k-point (¼, ¼, ¼) and 0.01 eV of Gaussian smearing. The meta-GGA r²SCAN and the screened hybrid HSE06 each relaxed all the atoms, at a fixed lattice. The learned potential PET-MAD, which knows no charge, relaxed 68 starts near this site and proposed 32 forms. Rough neutral single points, and then the relaxed states' orbitals, suggested which charges could be stable with the Fermi level between about -0.2 and 1.1 eV on HSE06's scale below. No charge past ±4 was tried, nor past ±2 in a cell that differs from the clean one only by an O atom or an added H. r²SCAN relaxed the likeliest forms, and some that were built by rule, with the charge +3, +2, +1, 0, −1, −2 or −3. In each charge that it held, it also relaxed any new form among the lowest two that another learned potential found from those forms and 32 or more distortions. That search had two rounds, whose starts and forms are counted together, repeats included. The second had more and other distortions, and handed up to twice as many forms to r²SCAN. HSE06 relaxed the lowest of them and further starts, with the charge +3, +2, +1, 0, −1, −2 or −3. Each charge's lowest state was then solved again, in every functional, with a free spin and a search for lower electronic states. A charge counts only if it stays at the defect. Its periodic images are removed by this study's own solution of Komsa and Pasquarello's model, with a Gaussian charge and a fitted dipole between layers of calculated permittivity, lined up at the far atoms. As a check, HSE06 relaxed each state again in a cell of twice the area, without that search. A layer's band edges are calculated apart, in the same functional on a k-mesh, and lined up by the potential at its inner atoms. They are the bulk material's, and lack a thin layer's confinement, though a monolayer's are those of the lone sheet. A crystal's have r²SCAN's shift from spin–orbit coupling, which nothing else has, and a glass's lie in the tails of its bands. No energy has vibrations or temperature.", "known_errors": "Against 10 measured levels of dangling bonds at Si and SiC under SiO₂, HSE06 was 0.58 eV off on average (28% of the gap). That failed our check, as it did no better between like cases than predicting no change. On Si its +1/0 levels were on average 0.31 eV too low (28%), and its 0/−1 levels 0.13 eV too high (12%). On SiC those of a C adatom over a second-layer C, which may not be the measured centre, were 2.01 eV too high (62%). Against 46 measured levels of main-group defects in bulk crystals, placed in the middle of such stacks' channels, HSE06 gave a value for 43, and was 0.13 eV off on average (7% of the gap). That missed our marks, but beat predicting no change between like cases. Against 24 measured levels of transition metals placed likewise, HSE06 was 0.18 eV off on average (13% of the gap). That passed our check. Against 9 measured levels in insulators, which are less surely assigned, HSE06 gave a value for 7, and was 0.54 eV off on average (8% of the insulator's calculated gap), mostly too low. That missed our marks, but beat predicting no change between like cases. Against 36 measured valence offsets at insulators, HSE06 was 0.73 eV off on average (36% of their size), mostly too low. That missed our marks, but beat predicting no change between like cases. HSE06's isotropic hyperfine couplings were a median of 22% from 9 measured ones. That missed our marks, but beat predicting no change between like cases. This stack's HSE06 barrier for holes from In₀.₅Ga₀.₅As into amorphous Al₂O₃, as a mean over its interfaces, is 1.17 eV (44%) over one laboratory's measurement. This stack's HSE06 barrier for electrons from the valence edge of In₀.₅Ga₀.₅As into amorphous Al₂O₃, as a mean over its interfaces, is 1.76 eV (52%) under the median of 2 laboratories' measurements. A 4×4 k-mesh moved r²SCAN's formation energies of seven defects by up to 0.03 eV (about 1%) in a stack on Si that is 12 Å wide, and a Si vacancy's by 0.18 eV (about 5%) in one of 11 Å. The search for forms had one round unless the method says two, and it can miss a lower one, above all in a glass. After one round, a harder search put some charge over 0.1 eV lower in r²SCAN in 18 of 70 random defects, by 0.55 eV on average (19% of those formation energies) and up to 1.3. After two, a third round did so in 8 of 50 others, by 0.47 eV on average (23% of those formation energies) and up to 1.0. A state with fewer than two unpaired electrons had our DFT code's light search for lower electronic states, and its standard one lowered none of 180 such states. In 139 defects, VASP's r²SCAN levels on the same structures differed by 0.02 eV on average (0.8% of the first layer's HSE06 gap).", "notes": ["In HSE06's charge +3, +2, +1 and 0 a neighbouring As has moved into the vacant site and left its own, which makes another defect. So a level between such a charge and another joins two different defects.", "In charge 0 the atoms ended in different forms in HSE06 and r²SCAN, so part of their difference is one of structure.", "A cell of twice the area moves HSE06's energy of charge +1 by +0.18 eV, so the values aren't converged to better than that.", "HSE06's charge −1 has opposed spins, and is a broken-symmetry state.", "At a level outside the gap of In₀.₅Ga₀.₅As, one of the two charges would in time give its carrier to those bands. It stays at the defect here, since this thin cell's gap is wider or its own atoms hold it.", "In HISS charge −1 has another spin than in HSE06."], "conventions": "Edges, levels and orbitals count from each functional's own valence edge of In₀.₅Ga₀.₅As, where that layer comes nearest to the defect. A formation energy has the Fermi level there, and exchanges atoms with tetragonal In. A solid element has its r²SCAN structure, a dense k-mesh, and no spin unless it's Cr, Mn, Fe, Co or Ni. A hybrid's energy for a metal is a doubtful zero, as the program often warned there of an unstable state, and its search lowered Co and Ni by 0.1 to 0.3 eV an atom. Atoms keep their numbers in the clean stack. The near atoms' places count from the defect's centre, with z across the layers. Each is at its periodic image nearest that, so a bond may cross the cell's edge. An IAO charge is an atom's charge in our DFT code's intrinsic atomic orbitals. A distortion includes any shift of whole layers against each other, which so small a cell can exaggerate.", "the_site_in_the_clean_stack_in_HSE06": {"atoms": [{"atom": "In41", "bonds_angstrom": ["As 2.617", "As 2.622", "As 2.627", "As 2.627"], "bond_angles_degrees": [103.1, 105.8, 111.7, 111.7, 112.1, 112.6], "iao_charge": 0.24}], "distances_between_its_neighbours_angstrom": [4.11, 4.19, 4.33, 4.34, 4.35, 4.37]}, "band_edges_eV": {"HSE06": {"In₀.₅Ga₀.₅As": {"valence": 0.0, "conduction": 0.52}, "amorphous Al₂O₃": {"valence": -3.59, "conduction": 1.85}}, "HISS": {"In₀.₅Ga₀.₅As": {"valence": 0.0, "conduction": 0.84}, "amorphous Al₂O₃": {"valence": -4.2, "conduction": 2.31}}, "TASK": {"In₀.₅Ga₀.₅As": {"valence": 0.0, "conduction": 0.83}, "amorphous Al₂O₃": {"valence": -3.32, "conduction": 2.79}}, "r²SCAN": {"In₀.₅Ga₀.₅As": {"valence": 0.0, "conduction": 0.19}, "amorphous Al₂O₃": {"valence": -2.95, "conduction": 1.42}}, "G₀W₀ from HSE06, in the bulk crystal, on HSE06's scale, with no like correction to the defect's levels": {"known_error": "G₀W₀'s edges aren't shown to be better than the hybrids'. It has no vertex terms or vibrations, its gap of Si is 1.41 eV, or 26% over the 1.12 measured at room temperature, and a start from r²SCAN made seven crystals' gaps 6 to 15% narrower.", "In₀.₅Ga₀.₅As": {"valence": -0.53, "conduction": 0.14}}}, "lowest held charges as the Fermi level rises through the gap of In₀.₅Ga₀.₅As": {"HSE06": ["+3", "+1", "−2"], "HISS": ["+3", "+1", "−2", "−3"], "TASK": ["+1", "−1", "−2", "−3"], "r²SCAN": ["+1", "−1", "−2"]}, "charge_transition_levels": [{"charges": "+3/+2", "eV": {"HSE06": 0.34, "HISS": 0.46, "TASK": 0.0, "r²SCAN": 0.05}, "against In₀.₅Ga₀.₅As": {"in the gap": ["HSE06", "HISS", "TASK", "r²SCAN"]}, "in_HSE06": {"both_charges_can_be_the_lowest": false, "mass_weighted_distortion_angstrom_root_u": 30.7, "note": "The two charges differ in their bonds, so the distortion and any relaxation energy include that rebonding, which may have a barrier.", "from the edges of In₀.₅Ga₀.₅As, eV": {"over_valence": 0.34, "under_conduction": 0.18}, "from the edges of amorphous Al₂O₃, eV": {"over_valence": 3.93, "under_conduction": 1.51}, "at the fixed atoms of charge +2": {"vertical_level_eV": -0.18, "relaxation_energy_eV": 0.52}, "eV in a cell of twice the area": 0.33}}, {"charges": "+3/+1", "eV": {"HSE06": 0.09, "HISS": 0.26, "TASK": -0.22, "r²SCAN": -0.15}, "against In₀.₅Ga₀.₅As": {"in the gap": ["HSE06", "HISS"], "under the valence edge": ["TASK", "r²SCAN"]}, "in_HSE06": {"both_charges_can_be_the_lowest": true, "mass_weighted_distortion_angstrom_root_u": 33.6, "note": "The two charges differ in their bonds, so the distortion and any relaxation energy include that rebonding, which may have a barrier.", "from the edges of In₀.₅Ga₀.₅As, eV": {"over_valence": 0.09, "under_conduction": 0.43}, "from the edges of amorphous Al₂O₃, eV": {"over_valence": 3.68, "under_conduction": 1.76}, "eV in a cell of twice the area": 0.13}}, {"charges": "+2/+1", "eV": {"HSE06": -0.17, "HISS": 0.05, "TASK": -0.43, "r²SCAN": -0.36}, "against In₀.₅Ga₀.₅As": {"under the valence edge": ["HSE06", "TASK", "r²SCAN"], "in the gap": ["HISS"]}, "in_HSE06": {"both_charges_can_be_the_lowest": false, "mass_weighted_distortion_angstrom_root_u": 12.2, "note": "The two charges differ in their bonds, so the distortion and any relaxation energy include that rebonding, which may have a barrier.", "from the edges of In₀.₅Ga₀.₅As, eV": {"over_valence": -0.17, "under_conduction": 0.69}, "from the edges of amorphous Al₂O₃, eV": {"over_valence": 3.42, "under_conduction": 2.02}, "at the fixed atoms of charge +2": {"vertical_level_eV": 0.42, "relaxation_energy_eV": 0.58}, "eV in a cell of twice the area": -0.08}}, {"charges": "+1/0", "eV": {"HSE06": 0.74, "HISS": 0.96, "TASK": 0.57, "r²SCAN": 0.43}, "against In₀.₅Ga₀.₅As": {"over the conduction edge": ["HSE06", "HISS", "r²SCAN"], "in the gap": ["TASK"]}, "in_HSE06": {"both_charges_can_be_the_lowest": false, "mass_weighted_distortion_angstrom_root_u": 35.5, "note": "The two charges differ in their bonds, so the distortion and any relaxation energy include that rebonding, which may have a barrier.", "from the edges of In₀.₅Ga₀.₅As, eV": {"over_valence": 0.74, "under_conduction": -0.22}, "from the edges of amorphous Al₂O₃, eV": {"over_valence": 4.33, "under_conduction": 1.11}, "at the fixed atoms of charge +1": {"vertical_level_eV": 0.93, "relaxation_energy_eV": 0.19}, "at the fixed atoms of charge 0": {"vertical_level_eV": 0.12, "relaxation_energy_eV": 0.62}, "eV in a cell of twice the area": 0.49}}, {"charges": "+1/−1", "eV": {"HSE06": 0.46, "HISS": 0.57, "TASK": 0.18, "r²SCAN": 0.15}, "against In₀.₅Ga₀.₅As": {"in the gap": ["HSE06", "HISS", "TASK", "r²SCAN"]}}, {"charges": "+1/−2", "eV": {"HSE06": 0.42, "HISS": 0.56, "TASK": 0.22, "r²SCAN": 0.15}, "against In₀.₅Ga₀.₅As": {"in the gap": ["HSE06", "HISS", "TASK", "r²SCAN"]}, "in_HSE06": {"both_charges_can_be_the_lowest": true, "mass_weighted_distortion_angstrom_root_u": 23.7, "note": "The two charges differ in their bonds, so the distortion and any relaxation energy include that rebonding, which may have a barrier.", "from the edges of In₀.₅Ga₀.₅As, eV": {"over_valence": 0.42, "under_conduction": 0.1}, "from the edges of amorphous Al₂O₃, eV": {"over_valence": 4.01, "under_conduction": 1.43}, "eV in a cell of twice the area": 0.37}}, {"charges": "0/−1", "eV": {"HSE06": 0.18, "HISS": 0.18, "TASK": -0.22, "r²SCAN": -0.14}, "against In₀.₅Ga₀.₅As": {"in the gap": ["HSE06", "HISS"], "under the valence edge": ["TASK", "r²SCAN"]}, "in_HSE06": {"both_charges_can_be_the_lowest": false, "mass_weighted_distortion_angstrom_root_u": 25.4, "note": "The two charges differ in their bonds, so the distortion and any relaxation energy include that rebonding, which may have a barrier.", "from the edges of In₀.₅Ga₀.₅As, eV": {"over_valence": 0.18, "under_conduction": 0.34}, "from the edges of amorphous Al₂O₃, eV": {"over_valence": 3.77, "under_conduction": 1.67}, "at the fixed atoms of charge −1": {"vertical_level_eV": -0.14, "relaxation_energy_eV": 0.32}, "eV in a cell of twice the area": 0.28}}, {"charges": "−1/−2", "eV": {"HSE06": 0.34, "HISS": 0.54, "TASK": 0.31, "r²SCAN": 0.17}, "against In₀.₅Ga₀.₅As": {"in the gap": ["HSE06", "HISS", "TASK", "r²SCAN"]}, "in_HSE06": {"both_charges_can_be_the_lowest": false, "mass_weighted_distortion_angstrom_root_u": 4.3, "from the edges of In₀.₅Ga₀.₅As, eV": {"over_valence": 0.34, "under_conduction": 0.18}, "from the edges of amorphous Al₂O₃, eV": {"over_valence": 3.93, "under_conduction": 1.51}, "at the fixed atoms of charge −1": {"vertical_level_eV": 0.53, "relaxation_energy_eV": 0.19}, "at the fixed atoms of charge −2": {"vertical_level_eV": 0.17, "relaxation_energy_eV": 0.17}, "eV in a cell of twice the area": 0.34}}, {"charges": "−2/−3", "eV": {"HSE06": 0.6, "HISS": 0.79, "TASK": 0.59, "r²SCAN": 0.41}, "against In₀.₅Ga₀.₅As": {"over the conduction edge": ["HSE06", "r²SCAN"], "in the gap": ["HISS", "TASK"]}, "in_HSE06": {"both_charges_can_be_the_lowest": true, "mass_weighted_distortion_angstrom_root_u": 4.4, "from the edges of In₀.₅Ga₀.₅As, eV": {"over_valence": 0.6, "under_conduction": -0.08}, "from the edges of amorphous Al₂O₃, eV": {"over_valence": 4.18, "under_conduction": 1.25}, "at the fixed atoms of charge −2": {"vertical_level_eV": 0.8, "relaxation_energy_eV": 0.21}, "at the fixed atoms of charge −3": {"vertical_level_eV": 0.44, "relaxation_energy_eV": 0.16}, "eV in a cell of twice the area": 0.6}}], "U = E(q+1) + E(q−1) − 2E(q), in eV, by q": {"+2": {"HSE06": -0.51, "HISS": -0.41, "TASK": -0.43, "r²SCAN": -0.41}, "+1": {"HSE06": 0.91, "HISS": 0.91, "TASK": 1.0, "r²SCAN": 0.79}, "0": {"HSE06": -0.56, "HISS": -0.79, "TASK": -0.79, "r²SCAN": -0.57}, "−1": {"HSE06": 0.16, "HISS": 0.36, "TASK": 0.52, "r²SCAN": 0.31}, "−2": {"HSE06": 0.26, "HISS": 0.26, "TASK": 0.29, "r²SCAN": 0.25}}, "charge_states": [{"charge": "+3", "formation_energy_eV": {"HSE06": 2.69, "HISS": 2.8, "r²SCAN": 3.42}, "in_HSE06": {"net_spin_moment_mu_B": 0, "atoms": [{"atom": "As54", "bonds_angstrom": {"As33": 2.469, "Ga46": 2.519, "Ga62": 2.519, "In57": 2.669}, "bond_angles_degrees": [106.5, 106.7, 107.3, 107.5, 110.8, 117.5], "iao_charge": -0.04, "iao_charge_in_the_clean_stack": -0.17}, {"atom": "As49", "bonds_angstrom": {"As33": 2.525, "Ga44": 2.545, "Ga58": 2.559, "In59": 2.673}, "bond_angles_degrees": [105.4, 107.7, 108.6, 111.1, 111.5, 112.3], "iao_charge": -0.05, "iao_charge_in_the_clean_stack": -0.17}, {"atom": "As33", "bonds_angstrom": {"As54": 2.469, "As38": 2.48, "As49": 2.525}, "bond_angles_degrees": [102.6, 104.8, 104.9], "iao_charge": 0.09, "iao_charge_in_the_clean_stack": -0.17}, {"atom": "As38", "bonds_angstrom": {"As33": 2.48, "Ga48": 2.547, "Ga30": 2.558, "In27": 2.636}, "bond_angles_degrees": [103.0, 105.0, 108.4, 109.0, 112.6, 117.7], "iao_charge": -0.04, "iao_charge_in_the_clean_stack": -0.17}, {"atom": "In25", "bonds_angstrom": {"As40": 2.568, "As22": 2.575, "As19": 2.58}, "bond_angles_degrees": [118.4, 118.4, 118.6], "iao_charge": 0.37, "iao_charge_in_the_clean_stack": 0.23}, {"atom": "Ga26", "bonds_angstrom": {"As17": 2.368, "As34": 2.413, "As18": 2.437}, "bond_angles_degrees": [113.9, 117.0, 127.1], "iao_charge": 0.24, "iao_charge_in_the_clean_stack": 0.1}, {"atom": "Ga42", "bonds_angstrom": {"As51": 2.402, "As50": 2.411, "As36": 2.418}, "bond_angles_degrees": [117.1, 118.7, 120.6], "iao_charge": 0.23, "iao_charge_in_the_clean_stack": 0.1}], "distances_across_the_defect_angstrom": {"As54–As33": 2.47, "As33–As38": 2.48, "As49–As33": 2.52, "As54–As38": 3.86, "As54–As49": 3.96, "As49–As38": 3.97}, "new_bonds_angstrom": {"As33–As38": 2.48, "As33–As49": 2.52, "As33–As54": 2.47, "Al118–O183": 2.17}, "broken_bonds_angstrom": {"In25–As33": 4.35, "Ga26–As33": 4.73, "As33–Ga42": 4.57}, "largest_move_of_a_host_atom_angstrom": {"within 5 Å": 2.52, "beyond": 0.3}, "included_correction_for_periodic_images_eV": 0.32, "near_atoms_angstrom": {"As33": [-0.04, -0.11, -0.12], "As49": [1.36, 1.39, 1.36], "As54": [-1.56, -1.28, 1.43], "As38": [-1.57, 1.43, -1.31], "In27": [0.07, 2.87, -2.79], "Ga58": [2.84, 0.01, 2.93], "Ga44": [2.88, 2.89, -0.01], "Ga46": [-2.99, -2.8, 0.02], "In57": [-0.03, -2.84, 2.98], "In59": [-0.14, 2.92, 2.96], "Ga30": [-2.95, 0.07, -2.98], "Ga62": [-2.99, 0.13, 2.96], "Ga48": [-3.01, 3.0, 0.09], "In25": [-0.38, -3.14, -3.21], "Ga42": [3.24, -3.25, 0.37], "Ga26": [3.4, 0.33, -3.33], "As50": [4.32, -1.43, 1.53], "As34": [4.36, 1.44, -1.42], "As40": [-1.65, -4.35, -1.34], "As17": [1.56, 1.39, -4.38], "As51": [1.53, -4.44, 1.57], "As22": [-1.61, -1.32, -4.56], "As36": [4.31, -4.34, -1.5], "As19": [1.62, -4.33, -4.32], "As18": [4.42, -1.43, -4.68]}}, "change of HSE06's formation energy in a cell of twice the area, eV": 0.1, "higher_forms_without_the_electronic_search": {"HSE06": [{"eV_higher": 0.08, "net_spin_moment_mu_B": 0, "new_bonds_angstrom": {"As33–As49": 2.53, "As38–As49": 2.48, "As49–As54": 2.47}, "broken_bonds_angstrom": {"Ga44–As49": 4.59, "As49–Ga58": 4.62, "As49–In59": 4.32, "Al184–O214": 2.51}}], "r²SCAN": [{"eV_higher": 0.07, "net_spin_moment_mu_B": 0, "new_bonds_angstrom": {"As33–As49": 2.55, "As38–As49": 2.49, "As49–As54": 2.48}, "broken_bonds_angstrom": {"Ga44–As49": 4.56, "As49–Ga58": 4.59, "As49–In59": 4.26, "Al184–O214": 2.53}}, {"eV_higher": 0.11, "net_spin_moment_mu_B": 0, "new_bonds_angstrom": {"As33–As38": 2.5, "As38–As49": 2.48, "As38–As54": 2.54}, "broken_bonds_angstrom": {"In27–As38": 4.03, "Ga30–As38": 4.69, "As38–Ga48": 4.64}}]}}, {"charge": "+2", "formation_energy_eV": {"HSE06": 3.03, "HISS": 3.26, "r²SCAN": 3.48}, "in_HSE06": {"net_spin_moment_mu_B": 1, "atoms": [{"atom": "As54", "bonds_angstrom": {"As49": 2.475, "Ga46": 2.503, "Ga62": 2.522, "In57": 2.66}, "bond_angles_degrees": [105.5, 106.3, 106.4, 109.3, 111.8, 116.8], "iao_charge": -0.05, "iao_charge_in_the_clean_stack": -0.17}, {"atom": "As49", "bonds_angstrom": {"As54": 2.475, "As38": 2.49, "As33": 2.577}, "bond_angles_degrees": [102.0, 104.4, 106.1], "iao_charge": 0.12, "iao_charge_in_the_clean_stack": -0.17}, {"atom": "As33", "bonds_angstrom": {"Ga42": 2.53, "Ga26": 2.554, "As49": 2.577, "In25": 2.671}, "bond_angles_degrees": [106.5, 108.1, 108.8, 110.6, 111.1, 111.6], "iao_charge": -0.06, "iao_charge_in_the_clean_stack": -0.17}, {"atom": "As38", "bonds_angstrom": {"As49": 2.49, "Ga30": 2.549, "Ga48": 2.552, "In27": 2.631}, "bond_angles_degrees": [101.8, 106.5, 106.6, 107.9, 113.6, 119.1], "iao_charge": -0.05, "iao_charge_in_the_clean_stack": -0.17}, {"atom": "In59", "bonds_angstrom": {"As70": 2.643, "As67": 2.645, "As56": 2.651}, "bond_angles_degrees": [103.4, 105.1, 105.3], "iao_charge": 0.13, "iao_charge_in_the_clean_stack": 0.24}, {"atom": "Ga44", "bonds_angstrom": {"As35": 2.397, "As52": 2.408, "As34": 2.423}, "bond_angles_degrees": [116.3, 117.1, 121.1], "iao_charge": 0.23, "iao_charge_in_the_clean_stack": 0.1}, {"atom": "Ga58", "bonds_angstrom": {"As65": 2.399, "As66": 2.413, "As50": 2.425}, "bond_angles_degrees": [115.7, 116.2, 121.6], "iao_charge": 0.2, "iao_charge_in_the_clean_stack": 0.1}], "distances_across_the_defect_angstrom": {"As54–As49": 2.47, "As49–As38": 2.49, "As49–As33": 2.58, "As54–As38": 3.86, "As54–As33": 3.99, "As33–As38": 4.05}, "new_bonds_angstrom": {"As33–As49": 2.58, "As38–As49": 2.49, "As49–As54": 2.47}, "broken_bonds_angstrom": {"Ga44–As49": 4.52, "As49–Ga58": 4.52, "As49–In59": 3.67}, "largest_move_of_a_host_atom_angstrom": {"within 5 Å": 2.47, "beyond": 0.14}, "hirshfeld_spins": {"In59": 0.32, "As67": 0.07, "As33": 0.06}, "hyperfine_couplings_MHz": [{"atom": "In59", "isotope": "In-115", "isotropic": 2013.3, "principal_values": [1919.9, 1922.6, 2197.3]}, {"atom": "As49", "isotope": "As-75", "isotropic": 801.9, "principal_values": [781.1, 810.8, 813.7]}, {"atom": "As33", "isotope": "As-75", "isotropic": 134.4, "principal_values": [113.2, 113.5, 176.4]}, {"atom": "As67", "isotope": "As-75", "isotropic": 54.5, "principal_values": [31.0, 33.3, 99.2]}], "localised_orbitals": [{"eV": -0.2, "spin": "up", "filling": 1.0, "share_on_the_near_atoms": 0.51, "largest_shares": {"In59": 0.24, "As67": 0.07, "As33": 0.05, "As49": 0.05}}, {"eV": 0.4, "spin": "down", "filling": 0.0, "share_on_the_near_atoms": 0.56, "largest_shares": {"In59": 0.2, "As49": 0.07, "As33": 0.06, "Ga58": 0.06}}], "included_correction_for_periodic_images_eV": 0.17, "near_atoms_angstrom": {"As49": [-0.04, 0.18, 0.14], "As33": [1.39, -1.36, -1.36], "As54": [-1.56, -1.36, 1.34], "As38": [-1.61, 1.37, -1.39], "In59": [0.05, 2.75, 2.75], "In27": [0.05, 2.83, -2.83], "Ga42": [2.84, -2.88, 0.05], "In57": [-0.02, -2.87, 2.89], "In25": [-0.15, -2.86, -2.94], "Ga26": [2.92, -0.01, -2.9], "Ga62": [-2.91, 0.07, 2.91], "Ga46": [-3.01, -2.83, -0.07], "Ga48": [-2.98, 3.0, 0.01], "Ga30": [-3.0, 0.01, -3.04], "Ga58": [3.21, -0.22, 3.26], "Ga44": [3.24, 3.27, -0.28], "As34": [4.32, 1.43, -1.43], "As50": [4.31, -1.44, 1.48], "As17": [1.57, 1.37, -4.34], "As70": [-1.55, 1.44, 4.4], "As65": [1.51, -1.42, 4.45], "As56": [-1.6, 4.4, 1.49], "As35": [1.57, 4.48, -1.49], "As67": [1.53, 4.31, 4.3], "As52": [4.36, 4.46, 1.49], "As66": [4.35, 1.51, 4.49]}}, "change of HSE06's formation energy in a cell of twice the area, eV": 0.09, "higher_forms_without_the_electronic_search": {"HSE06": [{"eV_higher": 0.05, "net_spin_moment_mu_B": 1, "new_bonds_angstrom": {"As33–As38": 2.48, "As33–As49": 2.56, "As33–As54": 2.48}, "broken_bonds_angstrom": {"In25–As33": 3.68, "Ga26–As33": 4.68, "As33–Ga42": 4.53}}], "r²SCAN": [{"eV_higher": 0.04, "net_spin_moment_mu_B": 1, "new_bonds_angstrom": {"As33–As38": 2.5, "As38–As49": 2.49, "As38–As54": 2.59}, "broken_bonds_angstrom": {"In27–As38": 3.4, "Ga30–As38": 4.64, "As38–Ga48": 4.61}}]}}, {"charge": "+1", "formation_energy_eV": {"HSE06": 2.86, "HISS": 3.31, "r²SCAN": 3.12}, "in_HSE06": {"net_spin_moment_mu_B": 0, "atoms": [{"atom": "As54", "bonds_angstrom": {"As49": 2.461, "Ga46": 2.494, "Ga62": 2.525, "In57": 2.667}, "bond_angles_degrees": [103.7, 105.2, 105.5, 111.2, 113.6, 116.6], "iao_charge": -0.06, "iao_charge_in_the_clean_stack": -0.17}, {"atom": "As49", "bonds_angstrom": {"As54": 2.461, "As38": 2.486, "As33": 2.533}, "bond_angles_degrees": [103.0, 105.1, 107.2], "iao_charge": 0.12, "iao_charge_in_the_clean_stack": -0.17}, {"atom": "As33", "bonds_angstrom": {"As49": 2.533, "Ga42": 2.55, "Ga26": 2.563, "In25": 2.669}, "bond_angles_degrees": [107.3, 108.5, 109.9, 110.1, 110.4, 110.6], "iao_charge": -0.06, "iao_charge_in_the_clean_stack": -0.17}, {"atom": "As38", "bonds_angstrom": {"As49": 2.486, "Ga30": 2.542, "Ga48": 2.569, "In27": 2.638}, "bond_angles_degrees": [102.1, 104.8, 107.8, 108.9, 113.5, 118.4], "iao_charge": -0.05, "iao_charge_in_the_clean_stack": -0.17}, {"atom": "Ga44", "bonds_angstrom": {"As35": 2.489, "As52": 2.492, "As34": 2.607, "In59": 2.972}, "bond_angles_degrees": [99.2, 101.1, 101.7, 103.1, 105.1, 142.3], "iao_charge": 0.0, "iao_charge_in_the_clean_stack": 0.1}, {"atom": "Ga58", "bonds_angstrom": {"As65": 2.4, "As66": 2.415, "As50": 2.417}, "bond_angles_degrees": [115.3, 116.2, 123.0], "iao_charge": 0.21, "iao_charge_in_the_clean_stack": 0.1}, {"atom": "In59", "bonds_angstrom": {"As67": 2.674, "As56": 2.704, "As70": 2.838, "Ga44": 2.972}, "bond_angles_degrees": [89.5, 92.6, 100.3, 102.2, 106.2, 157.0], "iao_charge": 0.15, "iao_charge_in_the_clean_stack": 0.24}], "distances_across_the_defect_angstrom": {"As54–As49": 2.46, "As49–As38": 2.49, "As49–As33": 2.53, "As54–As38": 3.87, "As54–As33": 3.97, "As33–As38": 4.04}, "new_bonds_angstrom": {"As33–As49": 2.53, "As38–As49": 2.49, "Ga44–In59": 2.97, "As49–As54": 2.46}, "broken_bonds_angstrom": {"Ga44–As49": 3.95, "As49–Ga58": 4.62, "As49–In59": 3.57}, "largest_move_of_a_host_atom_angstrom": {"within 5 Å": 2.56, "beyond": 0.23}, "included_correction_for_periodic_images_eV": 0.04, "near_atoms_angstrom": {"As49": [-0.08, 0.1, 0.1], "As33": [1.34, -1.4, -1.36], "As54": [-1.59, -1.42, 1.31], "As38": [-1.63, 1.34, -1.41], "In59": [0.48, 2.8, 2.37], "Ga44": [2.62, 2.97, 0.32], "In27": [0.04, 2.86, -2.78], "Ga26": [2.9, 0.01, -2.82], "Ga42": [2.81, -2.91, 0.08], "Ga62": [-2.85, 0.11, 2.88], "In57": [0.0, -2.89, 2.86], "In25": [-0.2, -2.88, -2.95], "Ga46": [-3.08, -2.86, -0.08], "Ga48": [-2.98, 2.98, 0.03], "Ga30": [-3.05, 0.0, -3.04], "As34": [4.11, 1.5, -1.24], "Ga58": [3.27, -0.25, 3.25], "As70": [-1.32, 1.55, 4.17], "As17": [1.53, 1.35, -4.3], "As50": [4.33, -1.48, 1.47], "As56": [-1.54, 4.36, 1.47], "As65": [1.53, -1.42, 4.42], "As35": [1.57, 4.43, -1.4], "As67": [1.55, 4.32, 4.3], "As52": [4.29, 4.42, 1.48], "As66": [4.38, 1.51, 4.48]}}, "change of HSE06's formation energy in a cell of twice the area, eV": 0.18, "higher_forms_without_the_electronic_search": {"HSE06": [{"eV_higher": 0.16, "net_spin_moment_mu_B": 0, "new_bonds_angstrom": {"As33–As49": 2.54, "As38–As49": 2.48, "As49–As54": 2.47}, "broken_bonds_angstrom": {"Ga44–As49": 4.57, "As49–Ga58": 4.02, "As49–In59": 3.57}}], "r²SCAN": [{"eV_higher": 0.07, "net_spin_moment_mu_B": 0, "new_bonds_angstrom": {"In27–Ga30": 2.89, "As33–As38": 2.5, "As38–As49": 2.47, "As38–As54": 2.54}, "broken_bonds_angstrom": {"In27–As38": 3.4, "Ga30–As38": 4.13, "As38–Ga48": 4.67}}, {"eV_higher": 0.15, "net_spin_moment_mu_B": 0, "new_bonds_angstrom": {"In27–Ga48": 2.92, "As33–As38": 2.48, "As38–As49": 2.49, "As38–As54": 2.53}, "broken_bonds_angstrom": {"In27–As38": 3.45, "Ga30–As38": 4.74, "As38–Ga48": 4.06}}, {"eV_higher": 0.31, "net_spin_moment_mu_B": 0, "new_bonds_angstrom": {"In25–Ga42": 2.99, "As33–As38": 2.47, "As33–As49": 2.54, "As33–As54": 2.48}, "broken_bonds_angstrom": {"In25–As33": 3.58, "Ga26–As33": 4.76, "As33–Ga42": 3.96}}, {"eV_higher": 0.77, "net_spin_moment_mu_B": 0}, {"eV_higher": 1.0, "net_spin_moment_mu_B": 0, "new_bonds_angstrom": {"As24–As38": 2.62}}]}}, {"charge": "0", "formation_energy_eV": {"HSE06": 3.6, "HISS": 4.27, "r²SCAN": 3.55}, "in_HSE06": {"net_spin_moment_mu_B": 1, "atoms": [{"atom": "As54", "bonds_angstrom": {"As38": 2.524, "Ga62": 2.537, "Ga46": 2.557, "In57": 2.653}, "bond_angles_degrees": [107.8, 108.2, 109.1, 110.2, 110.2, 111.2], "iao_charge": -0.06, "iao_charge_in_the_clean_stack": -0.17}, {"atom": "As49", "bonds_angstrom": {"As38": 2.474, "Ga58": 2.503, "Ga44": 2.555, "In59": 2.667}, "bond_angles_degrees": [104.4, 105.2, 106.6, 110.0, 114.0, 115.8], "iao_charge": -0.06, "iao_charge_in_the_clean_stack": -0.17}, {"atom": "As33", "bonds_angstrom": {"As38": 2.477, "Ga42": 2.511, "Ga26": 2.55, "In25": 2.699}, "bond_angles_degrees": [104.3, 104.9, 105.8, 112.3, 112.7, 115.9], "iao_charge": -0.06, "iao_charge_in_the_clean_stack": -0.17}, {"atom": "As38", "bonds_angstrom": {"As49": 2.474, "As33": 2.477, "As54": 2.524}, "bond_angles_degrees": [105.1, 106.2, 107.2], "iao_charge": 0.13, "iao_charge_in_the_clean_stack": -0.17}, {"atom": "In27", "bonds_angstrom": {"As24": 2.709, "As17": 2.885, "Ga30": 2.965, "As35": 3.009}, "bond_angles_degrees": [78.5, 83.4, 96.5, 97.5, 102.7, 173.1], "iao_charge": 0.13, "iao_charge_in_the_clean_stack": 0.24}, {"atom": "Ga30", "bonds_angstrom": {"As22": 2.484, "As21": 2.524, "As37": 2.58, "In27": 2.965}, "bond_angles_degrees": [97.6, 103.2, 105.7, 109.6, 110.3, 129.8], "iao_charge": 0.01, "iao_charge_in_the_clean_stack": 0.11}, {"atom": "Ga48", "bonds_angstrom": {"As56": 2.471, "As39": 2.487, "As53": 2.529}, "bond_angles_degrees": [104.1, 108.4, 112.2], "iao_charge": 0.06, "iao_charge_in_the_clean_stack": 0.11}], "distances_across_the_defect_angstrom": {"As49–As38": 2.47, "As33–As38": 2.48, "As54–As38": 2.52, "As49–As33": 3.96, "As54–As33": 3.97, "As54–As49": 4.02}, "new_bonds_angstrom": {"In27–Ga30": 2.97, "As33–As38": 2.48, "As38–As49": 2.47, "As38–As54": 2.52}, "broken_bonds_angstrom": {"In27–As38": 3.32, "Ga30–As38": 4.2, "As38–Ga48": 4.21}, "largest_move_of_a_host_atom_angstrom": {"within 5 Å": 2.58, "beyond": 0.22}, "hirshfeld_spins": {"Ga48": 0.18, "Ga30": 0.15, "In27": 0.1, "As22": 0.05}, "hyperfine_couplings_MHz": [{"atom": "Ga30", "isotope": "Ga-69", "isotropic": 908.8, "principal_values": [875.3, 880.6, 970.5]}, {"atom": "Ga48", "isotope": "Ga-69", "isotropic": 670.1, "principal_values": [625.1, 629.2, 755.9]}, {"atom": "In27", "isotope": "In-115", "isotropic": -516.0, "principal_values": [-560.5, -548.6, -438.9]}, {"atom": "As22", "isotope": "As-75", "isotropic": 93.7, "principal_values": [76.5, 80.2, 124.4]}], "localised_orbitals": [{"eV": 0.15, "spin": "up", "filling": 1.0, "share_on_the_near_atoms": 0.41, "largest_shares": {"Ga48": 0.13, "Ga30": 0.12, "In27": 0.08, "As22": 0.04}}], "included_correction_for_periodic_images_eV": -0.01, "near_atoms_angstrom": {"As38": [0.11, 0.11, -0.11], "As54": [-1.38, -1.33, 1.32], "As33": [1.56, -1.47, -1.34], "As49": [1.6, 1.37, 1.41], "In27": [-0.84, 2.31, -2.41], "Ga62": [-2.84, 0.12, 2.81], "Ga46": [-2.92, -2.79, -0.11], "In59": [-0.03, 2.91, 2.87], "In57": [0.08, -2.89, 2.89], "In25": [-0.12, -2.87, -2.92], "Ga26": [2.93, 0.0, -2.91], "Ga44": [2.9, 2.94, -0.12], "Ga58": [3.04, -0.02, 2.92], "Ga30": [-2.81, 0.21, -3.13], "Ga42": [3.0, -2.96, 0.08], "Ga48": [-2.84, 3.12, -0.13], "As17": [1.32, 1.39, -4.08], "As35": [1.38, 4.17, -1.59], "As53": [-4.19, 1.57, 1.35], "As37": [-4.24, -1.31, -1.61], "As56": [-1.56, 4.5, 1.47], "As22": [-1.58, -1.4, -4.56], "As24": [-1.58, 4.39, -3.98], "As39": [-4.41, 4.48, -1.49], "As21": [-4.33, 1.65, -4.55]}}, "change of HSE06's formation energy in a cell of twice the area, eV": -0.06, "higher_forms_without_the_electronic_search": {"HSE06": [{"eV_higher": 0.07, "net_spin_moment_mu_B": 1, "new_bonds_angstrom": {"As33–As49": 2.73, "As38–As49": 2.48, "Ga44–In59": 3.0, "As49–As54": 2.45}, "broken_bonds_angstrom": {"Ga44–As49": 3.89, "As49–Ga58": 4.59, "As49–In59": 3.21}}], "r²SCAN": [{"eV_higher": 0.03, "net_spin_moment_mu_B": 1, "new_bonds_angstrom": {"In27–Ga30": 2.95, "As33–As38": 2.49, "As38–As49": 2.48, "As38–As54": 2.54}, "broken_bonds_angstrom": {"In27–As38": 3.29, "Ga30–As38": 4.19, "As38–Ga48": 4.2}}, {"eV_higher": 0.09, "net_spin_moment_mu_B": 1, "new_bonds_angstrom": {"As33–As49": 2.74, "As38–As49": 2.49, "Ga44–In59": 3.0, "As49–As54": 2.46}, "broken_bonds_angstrom": {"Ga44–As49": 3.9, "As49–Ga58": 4.57, "As49–In59": 3.18}}, {"eV_higher": 0.26, "net_spin_moment_mu_B": 1, "new_bonds_angstrom": {"As24–As38": 2.61}}]}}, {"charge": "−1", "formation_energy_eV": {"HSE06": 3.78, "HISS": 4.45, "r²SCAN": 3.41}, "in_HSE06": {"net_spin_moment_mu_B": 0, "atoms": [{"atom": "As54", "bonds_angstrom": {"Ga46": 2.47, "Ga62": 2.476, "In57": 2.677}, "bond_angles_degrees": [99.9, 101.0, 105.4], "iao_charge": -0.16, "iao_charge_in_the_clean_stack": -0.17}, {"atom": "As49", "bonds_angstrom": {"Ga44": 2.461, "Ga58": 2.465, "In59": 2.644}, "bond_angles_degrees": [99.9, 100.9, 103.7], "iao_charge": -0.21, "iao_charge_in_the_clean_stack": -0.17}, {"atom": "As33", "bonds_angstrom": {"Ga26": 2.479, "Ga42": 2.483, "In25": 2.657}, "bond_angles_degrees": [109.4, 110.4, 112.7], "iao_charge": -0.06, "iao_charge_in_the_clean_stack": -0.17}, {"atom": "As38", "bonds_angstrom": {"Ga30": 2.494, "Ga48": 2.507, "In27": 2.641}, "bond_angles_degrees": [103.7, 103.8, 111.8], "iao_charge": -0.09, "iao_charge_in_the_clean_stack": -0.17}], "distances_across_the_defect_angstrom": {"As54–As38": 3.35, "As49–As33": 3.67, "As54–As49": 3.74, "As49–As38": 3.9, "As54–As33": 4.04, "As33–As38": 4.22}, "largest_move_of_a_host_atom_angstrom": {"within 5 Å": 0.47, "beyond": 0.17}, "hirshfeld_spins": {"As33": 0.51, "As38": -0.33, "As54": -0.19}, "localised_orbitals": [{"eV": -0.12, "spin": "down", "filling": 1.0, "share_on_the_near_atoms": 0.38, "largest_shares": {"As38": 0.12, "As54": 0.1, "As49": 0.04, "In57": 0.03}}, {"eV": 0.57, "spin": "up", "filling": 0.0, "share_on_the_near_atoms": 0.64, "largest_shares": {"As38": 0.27, "As54": 0.16, "In57": 0.06}}, {"eV": 0.63, "spin": "down", "filling": 0.0, "share_on_the_near_atoms": 0.63, "largest_shares": {"As33": 0.4, "As49": 0.06}}], "included_correction_for_periodic_images_eV": 0.04, "near_atoms_angstrom": {"As54": [-1.49, -1.13, 1.15], "As49": [1.44, 1.2, 1.17], "As38": [-1.64, 1.24, -1.22], "As33": [1.64, -1.42, -1.39], "In27": [0.04, 2.71, -2.64], "In57": [-0.06, -2.71, 2.77], "In59": [0.04, 2.78, 2.77], "In25": [-0.09, -2.83, -2.84], "Ga62": [-2.91, 0.02, 2.82], "Ga58": [2.9, 0.11, 2.83], "Ga46": [-2.96, -2.78, 0.05], "Ga44": [2.92, 2.84, 0.08], "Ga42": [2.96, -2.92, 0.08], "Ga48": [-3.0, 2.93, 0.03], "Ga30": [-2.99, 0.06, -2.95], "Ga26": [3.06, -0.06, -2.9], "As17": [1.59, 1.32, -4.27]}}, "change of HSE06's formation energy in a cell of twice the area, eV": 0.04, "higher_forms_without_the_electronic_search": {"r²SCAN": [{"eV_higher": 0.09, "net_spin_moment_mu_B": 0}, {"eV_higher": 0.38, "net_spin_moment_mu_B": 0, "new_bonds_angstrom": {"In27–Ga30": 2.77, "In27–Ga48": 2.77, "As33–As38": 2.48, "As38–As49": 2.49, "As38–As54": 2.54}, "broken_bonds_angstrom": {"As17–In27": 3.1, "In27–As35": 3.24, "In27–As38": 3.19, "Ga30–As38": 4.16, "As38–Ga48": 4.11}}, {"eV_higher": 0.8, "net_spin_moment_mu_B": 0, "new_bonds_angstrom": {"As49–As54": 2.63}, "broken_bonds_angstrom": {"Ga44–As49": 4.05}}]}}, {"charge": "−2", "formation_energy_eV": {"HSE06": 4.12, "HISS": 4.98, "r²SCAN": 3.58}, "in_HSE06": {"net_spin_moment_mu_B": 1, "atoms": [{"atom": "As54", "bonds_angstrom": {"Ga62": 2.468, "Ga46": 2.476, "In57": 2.664}, "bond_angles_degrees": [100.1, 100.1, 105.3], "iao_charge": -0.17, "iao_charge_in_the_clean_stack": -0.17}, {"atom": "As49", "bonds_angstrom": {"Ga58": 2.456, "Ga44": 2.459, "In59": 2.609}, "bond_angles_degrees": [101.3, 101.6, 102.5], "iao_charge": -0.21, "iao_charge_in_the_clean_stack": -0.17}, {"atom": "As33", "bonds_angstrom": {"Ga26": 2.441, "Ga42": 2.455, "In25": 2.617}, "bond_angles_degrees": [102.4, 103.4, 104.7], "iao_charge": -0.2, "iao_charge_in_the_clean_stack": -0.17}, {"atom": "As38", "bonds_angstrom": {"Ga30": 2.501, "Ga48": 2.507, "In27": 2.638}, "bond_angles_degrees": [104.5, 105.7, 113.4], "iao_charge": -0.07, "iao_charge_in_the_clean_stack": -0.17}], "distances_across_the_defect_angstrom": {"As54–As38": 3.38, "As49–As33": 3.54, "As54–As49": 3.71, "As54–As33": 3.82, "As49–As38": 3.92, "As33–As38": 4.03}, "largest_move_of_a_host_atom_angstrom": {"within 5 Å": 0.48, "beyond": 0.19}, "hirshfeld_spins": {"As38": 0.41, "As54": 0.14}, "hyperfine_couplings_MHz": [{"atom": "As38", "isotope": "As-75", "isotropic": 460.0, "principal_values": [315.4, 317.8, 746.7]}, {"atom": "As54", "isotope": "As-75", "isotropic": 443.9, "principal_values": [400.6, 405.3, 526.0]}, {"atom": "In57", "isotope": "In-115", "isotropic": 197.0, "principal_values": [173.2, 175.4, 242.5]}, {"atom": "As24", "isotope": "As-75", "isotropic": 46.4, "principal_values": [30.6, 31.6, 77.0]}], "localised_orbitals": [{"eV": -0.1, "spin": "up", "filling": 1.0, "share_on_the_near_atoms": 0.38, "largest_shares": {"As54": 0.12, "As49": 0.06, "As38": 0.05, "As55": 0.03}}, {"eV": 0.04, "spin": "up", "filling": 1.0, "share_on_the_near_atoms": 0.44, "largest_shares": {"As38": 0.11, "As54": 0.1, "As49": 0.07, "In57": 0.03}}, {"eV": 0.2, "spin": "up", "filling": 1.0, "share_on_the_near_atoms": 0.52, "largest_shares": {"As33": 0.2, "As49": 0.12, "As19": 0.04, "As36": 0.04}}, {"eV": 0.2, "spin": "down", "filling": 1.0, "share_on_the_near_atoms": 0.55, "largest_shares": {"As33": 0.21, "As49": 0.13, "As19": 0.04, "In59": 0.04}}, {"eV": 0.82, "spin": "down", "filling": 0.0, "share_on_the_near_atoms": 0.64, "largest_shares": {"As38": 0.32, "As54": 0.11}}], "included_correction_for_periodic_images_eV": 0.17, "near_atoms_angstrom": {"As54": [-1.48, -1.11, 1.14], "As49": [1.38, 1.24, 1.23], "As33": [1.47, -1.26, -1.27], "As38": [-1.66, 1.27, -1.25], "In27": [0.06, 2.69, -2.65], "In57": [-0.07, -2.71, 2.74], "In25": [0.03, -2.83, -2.79], "In59": [0.05, 2.83, 2.81], "Ga58": [2.88, 0.12, 2.81], "Ga44": [2.89, 2.83, 0.1], "Ga62": [-2.91, 0.01, 2.81], "Ga46": [-2.95, -2.78, 0.04], "Ga42": [2.88, -2.87, -0.06], "Ga26": [2.99, -0.18, -2.85], "Ga48": [-3.01, 2.93, 0.05], "Ga30": [-2.99, 0.02, -2.96], "As17": [1.61, 1.28, -4.27]}}, "change of HSE06's formation energy in a cell of twice the area, eV": 0.05, "higher_forms_without_the_electronic_search": {"r²SCAN": [{"eV_higher": 1.1, "net_spin_moment_mu_B": 1, "new_bonds_angstrom": {"In27–Ga30": 2.8, "In27–Ga48": 2.77, "As33–As38": 2.49, "As38–As49": 2.49, "As38–As54": 2.62}, "broken_bonds_angstrom": {"As17–In27": 3.13, "In27–As35": 3.12, "Ga30–As38": 4.07, "As38–Ga48": 4.09}}]}}, {"charge": "−3", "formation_energy_eV": {"HSE06": 4.71, "HISS": 5.78, "r²SCAN": 3.99}, "in_HSE06": {"net_spin_moment_mu_B": 0, "atoms": [{"atom": "As54", "bonds_angstrom": {"Ga62": 2.454, "Ga46": 2.468, "In57": 2.605}, "bond_angles_degrees": [100.6, 101.4, 103.2], "iao_charge": -0.19, "iao_charge_in_the_clean_stack": -0.17}, {"atom": "As49", "bonds_angstrom": {"Ga58": 2.456, "Ga44": 2.47, "In59": 2.609}, "bond_angles_degrees": [101.3, 102.0, 103.2], "iao_charge": -0.2, "iao_charge_in_the_clean_stack": -0.17}, {"atom": "As33", "bonds_angstrom": {"Ga26": 2.447, "Ga42": 2.452, "In25": 2.62}, "bond_angles_degrees": [102.6, 102.7, 105.2], "iao_charge": -0.2, "iao_charge_in_the_clean_stack": -0.17}, {"atom": "As38", "bonds_angstrom": {"Ga48": 2.462, "Ga30": 2.462, "In27": 2.596}, "bond_angles_degrees": [100.7, 101.2, 107.0], "iao_charge": -0.19, "iao_charge_in_the_clean_stack": -0.17}], "distances_across_the_defect_angstrom": {"As54–As38": 3.4, "As49–As33": 3.5, "As54–As49": 3.67, "As54–As33": 3.77, "As49–As38": 3.81, "As33–As38": 3.91}, "largest_move_of_a_host_atom_angstrom": {"within 5 Å": 0.42, "beyond": 0.13}, "localised_orbitals": [{"eV": 0.36, "spin": "both", "filling": 1.0, "share_on_the_near_atoms": 0.6, "largest_shares": {"As33": 0.12, "As54": 0.11, "As49": 0.1, "As38": 0.08}}, {"eV": 0.49, "spin": "both", "filling": 1.0, "share_on_the_near_atoms": 0.56, "largest_shares": {"As38": 0.16, "As33": 0.12, "As54": 0.07, "As39": 0.04}}], "included_correction_for_periodic_images_eV": 0.37, "near_atoms_angstrom": {"As54": [-1.4, -1.19, 1.21], "As49": [1.38, 1.22, 1.22], "As33": [1.47, -1.26, -1.24], "As38": [-1.55, 1.21, -1.2], "In27": [-0.03, 2.72, -2.67], "In25": [0.01, -2.8, -2.78], "In57": [-0.11, -2.8, 2.79], "In59": [0.03, 2.81, 2.79], "Ga62": [-2.88, -0.04, 2.79], "Ga58": [2.87, 0.08, 2.81], "Ga46": [-2.91, -2.78, 0.08], "Ga44": [2.88, 2.81, 0.08], "Ga42": [2.88, -2.88, -0.05], "Ga26": [2.97, -0.17, -2.84], "Ga48": [-2.96, 2.89, -0.08], "Ga30": [-2.95, 0.14, -2.93], "As17": [1.59, 1.31, -4.25]}}, "change of HSE06's formation energy in a cell of twice the area, eV": 0.06}], "agreement_of_the_functionals": {"formation_energies_of_one_sign": "7 of 7"}, "run_times": ["r²SCAN relaxation in our DFT code, 67 runs (246 to 247 atoms): 142 to 3,366 s each on 16 vCPUs (AMD EPYC, Intel Xeon, Intel Xeon 6975P-C).", "search of the defect's forms with the learned potential PET-MAD, 2 runs (246 atoms): 278 to 300 s each on 16 vCPUs (AMD EPYC, Intel Xeon).", "r²SCAN single point with a search for lower states in our DFT code, 9 runs (246 to 247 atoms): 108 to 1,069 s each on 32 vCPUs (AMD EPYC, AMD EPYC 9755, Intel Xeon).", "r²SCAN rough single points on the proposed forms in our DFT code, 8 runs (246 atoms): 185 to 346 s each on 16 vCPUs (AMD EPYC, AMD EPYC 9755, Intel Xeon, Intel Xeon 6975P-C).", "relaxations with a learned potential, and not DFT, 14 runs (246 atoms): 4 to 11 s each on one shared H100.", "HSE06 relaxation in our DFT code, 14 runs (246 to 247 atoms): 280 to 3,777 s each on 32 vCPUs (AMD EPYC, Intel Xeon).", "HSE06 single point with a search for lower states in our DFT code (247 atoms): 54 s on one H200.", "HSE06 single point with a search for lower states in our DFT code, 16 runs (246 atoms): 53 to 200 s each on one H100.", "HISS single point with a search for lower states in our DFT code, 7 runs (246 atoms): 67 to 134 s each on one H100.", "HISS single point with a search for lower states in our DFT code (247 atoms): 81 s on one H200.", "TASK single point with a search for lower states in our DFT code, 7 runs (246 atoms): 15 to 37 s each on one H100.", "TASK single point with a search for lower states in our DFT code (247 atoms): 102 s on 32 vCPUs (AMD EPYC).", "r²SCAN relaxation in our DFT code (247 atoms): 18 s on one H100.", "HSE06 relaxation in our DFT code (494 atoms): 60 s on one H200.", "HSE06 relaxation in our DFT code, 7 runs (493 atoms): 58 to 292 s each on one H100."]}